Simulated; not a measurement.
{"formula": "MgZrNi2Sb2", "space_group": "I-42d", "property": "band gap under pressure", "method": {"name": "r²SCAN, from cells of slightly less and more volume with the shape and atoms relaxed, at 0 K", "program": "dft", "known_error": "In our tests of r²SCAN on nine mostly stiff crystals without moments, the gap's dE/d ln V was on average 1.0 eV from the measured one and its dE/dP 7 meV per GPa, though a soft crystal's error per GPa can be many times that."}, "notes": ["The slopes leave out spin–orbit coupling, which can change them."], "caution": "Some of these results are doubtful; see the notes after them.", "values": {"gap_slope_with_pressure_meV_per_GPa": -0.6, "gap_slope_with_log_volume_eV": 0.07, "least_direct_gap_slope_with_log_volume_eV": 0.11, "hydrostatic_bulk_modulus_GPa": 112}, "structure": {"cell": {"a": 6.079, "c": 12.156}, "sites": [["Mg", "4a", 0, 0, 0], ["Zr", "4b", 0, 0, 0.5], ["Ni", "8d", 0.261, 0.25, 0.125], ["Sb", "8c", 0, 0, 0.2457]], "relaxed_in": "r²SCAN", "starting_structure": "a calculated one from the Open Quantum Materials Database"}, "ground_state": {"method": "r²SCAN", "program": "dft", "energy_above_hull_meV_per_atom": 0, "band_gap_eV": 0.35, "band_gap_with_spin_orbit_eV": 0.34, "magnetic_order": "none"}, "notes_on_the_results": {"notes": ["With 1% less and more volume (steps of 0.01 in ln V), and the shape and atoms relaxed, the pressure changes by +1.15 and −1.10 GPa, which is a bulk modulus of 112 GPa. Each 1% of volume changes a by 0.33% and c by 0.34%.", "The r²SCAN gap changes by −1 meV when squeezed and by 0 meV when stretched, so dE/d ln V is 0.07 eV and dE/dP is −0.6 meV per GPa.", "The least direct gap changes by −1 meV when squeezed and by +1 meV when stretched, so its dE/d ln V is 0.11 eV and its dE/dP is −1.0 meV per GPa.", "A slope of under 1 eV in the volume is within the method's error, so even its sign is unsure.", "The remaining notes are on the crystal's structure and ground state.", "Without spin–orbit coupling, a narrow gap in r²SCAN of a compound of Sb, Te, Hg or Tl can be too wide as well as too narrow."]}, "run_times": {"this_property": ["r²SCAN relaxation in a fixed cell, 5 runs (12 atoms, 200 k-points): from 8 s (1 step) to 18 s (4 steps) on 16 vCPUs (AMD EPYC), summing to 64 s.", "r²SCAN single point with band energies, 3 runs (12 atoms, 5×5×5 k-mesh, bands at 31 k-points): 22 to 25 s each on 4 vCPUs (AMD EPYC), summing to 71 s.", "Together these used 22 vCPU-minutes."]}}